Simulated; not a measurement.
{"subject": "Diffusion of Ti in place of Ni, with one Ni vacancy, along the (101) twin boundary of NiSi (MnP type)", "series": ["Vacancies, alone or with a guest, diffusing along the (101) twin boundary of NiSi (MnP type), in which the moving element changes", "Diffusion of Ti in place of Ni, with one Ni vacancy, along grain boundaries of NiSi (MnP type), in which the boundary changes"], "method": "Plane-wave PAW r²SCAN, at a cutoff of 480 eV, with no spin–orbit coupling, zero-point energy, tunnelling or entropy. The periodic cell has 224 sites and one defect, 10.1 Å from its images. Its size is fixed, as are the atoms at its second boundary, 13.3 Å away. The perfect crystal's cell has 96 sites, and meshes that are about as dense. A learned potential proposed the defect's forms and the hops between them, some of several atoms at once, within about 4.5 Å of the boundary. An optimiser of ours then relaxed on r²SCAN's forces the forms that might be lowest, and the forms and saddles of the lowest routes, aiming at 0.03 eV/Å, on 4 k-points and with a Gaussian smearing of 0.25 eV. Those runs had no spin. It passed by those of the host's hops that the potential, corrected by the case's DFT results, put about 0.3 eV or more under their route's top. For some lesser hop it found only a path that stays under the route's top, and no saddle. Hops in which atoms pass from site to site in a ring round the cell, or that take an antisite about half its width from the rest of the defect, were left out. Each relaxed hop was traced from end to end, in steps that move no atom by more than about 1 Å, so a short one may have no points but its ends and its top. No frequencies were calculated. Each energy is a single point on 21 k-points, with a search for lower electronic states, extrapolated from a smearing of 0.15 eV. There the program solves a few k-points and interpolates to the rest, and the search's trials take a coarser mesh. The other methods are such single points on r²SCAN's deciding structures, on 21 k-points, scaled to their own volume of NiSi: PBEsol (360 eV, lengths × 0.9978) and RPBE (360 eV, lengths × 1.0162). Lengths, charges and moments are r²SCAN's. A route is a chain of hops that carries Ti on without end, at least partly along the named direction, and its migration barrier is its highest point over that defect's lowest form. A guest and its vacancy or extra atom travel together, within about half the cell's width, so routes on which they part are left out. Of the host's atoms only Ni was sent from site to site, so forms and routes with antisites weren't sought, though any that turned up count. They could raise or lower the barrier. Each migration barrier counts from the lowest state in its own cell, so where the boundary binds the mover it can have a higher one than the crystal and still carry more.", "known_errors": "In random cases without a gap, a second search, twice as hard and on another potential, changed the easiest direction's value by 0.03 eV on average (2% of the mean value), and by over 0.1 eV in 4 of 32, and the other direction's by 0.02 eV on average (1% of the mean value), and by over 0.1 eV in 3 of 32. In tests, mostly of metals' grain boundaries, a new search in a cell of about twice the area changed the easiest direction's value by 0.15 eV on average (8% of the mean value), and by over 0.1 eV in 7 of 12, and the other direction's by 0.13 eV on average (6% of the mean value), and by over 0.1 eV in 3 of 11. One ordered boundary or interface at 0 K isn't a real one, which is more disordered and has many routes. ", "lab_check": "Too few measurements could be compared to pass or fail our migration barriers in conducting compounds. The mean error of r²SCAN was 1.56 eV for 3 loosely measured activation energies of guests in films of TiN (205% of their size, with all of ours too high). Such measurements disagree widely, and a film may have open gaps between its grains.", "clean_boundary": {"method": "r²SCAN", "crystal": "MnP type", "disorientation_deg": 85.01, "energy_J_m2": 0.573, "excess_volume_A": 0.15, "roomiest_hole_radius_A": 2.06, "roomiest_hole_radius_in_the_bulk_A": 1.93, "repeat_in_coincidence_cells": 2, "found_by": "A search of 978 trials on interatomic potentials, ranked by the learned PET-MAD, varied the grains' slide, the boundary's number of atoms and its repeat, at the crystal's composition. r²SCAN relaxed the lowest candidates, and this is the lowest of those that ended soundly, or the simplest that ties with it."}, "doubts": ["At the boundary a lone Ni vacancy's lowest route passes through antisites in r²SCAN. Those weren't sought systematically beside the guest, so the guest's barrier may be too high, and its values don't compare with that vacancy's.", "Some of these results are doubtful; see the notes after them."], "in_the_perfect_crystal": [{"defect": "Ti in place of Ni, with one Ni vacancy", "searched": {"PET-MAD": {"starts": 44, "forms": 30, "paths": 100}, "r²SCAN": {"forms": 9, "paths": 3, "further_tops_looked_at": 5}}, "forms": [{"form": "A", "Ti": {"neighbours_A": {"Si": [2.42, 2.49, 2.49, 2.54, 2.55, 2.55], "Ni": [2.53, 2.57, 2.68, 2.87]}, "next_atom_beyond_those_A": 3.17, "Voronoi_volume_A3": 13.1, "from_the_nearest_Ni_site_A": 0.29, "Bader_charge_e": 1.27}, "emptiest_Ni_site_before_it_was_emptied": {"neighbours_A": {"Si": [2.26, 2.31, 2.31, 2.36, 2.39, 2.39], "Ni": [2.64, 2.64, 2.69, 2.69]}, "next_atom_beyond_those_A": 3.34, "Voronoi_volume_A3": 11.5}, "nearest_atom_to_that_site_now_A": 1.94, "Ti_to_that_A": 4.12, "over_the_lowest_form_eV": {"r²SCAN": 0.0}}, {"form": "B", "Ti": {"neighbours_A": {"Si": [2.41, 2.49, 2.49, 2.52, 2.52, 2.53], "Ni": [2.55, 2.62, 2.66, 2.84]}, "next_atom_beyond_those_A": 3.17, "Voronoi_volume_A3": 13.0, "from_the_nearest_Ni_site_A": 0.25, "Bader_charge_e": 1.27}, "emptiest_Ni_site_before_it_was_emptied": {"neighbours_A": {"Si": [2.26, 2.31, 2.31, 2.36, 2.39, 2.39], "Ni": [2.64, 2.64, 2.69, 2.69]}, "next_atom_beyond_those_A": 3.34, "Voronoi_volume_A3": 11.5}, "nearest_atom_to_that_site_now_A": 2.07, "Ti_to_that_A": 3.84, "over_the_lowest_form_eV": {"r²SCAN": 0.06}}, {"form": "C", "Ti": {"neighbours_A": {"Si": [2.44, 2.44, 2.48, 2.51, 2.54, 2.56], "Ni": [2.6, 2.63, 2.84]}, "next_atom_beyond_those_A": 3.1, "Voronoi_volume_A3": 13.9, "from_the_nearest_Ni_site_A": 0.3, "Bader_charge_e": 1.25}, "emptiest_Ni_site_before_it_was_emptied": {"neighbours_A": {"Si": [2.26, 2.31, 2.31, 2.36, 2.39, 2.39], "Ni": [2.64, 2.64, 2.69, 2.69]}, "next_atom_beyond_those_A": 3.34, "Voronoi_volume_A3": 11.5}, "nearest_atom_to_that_site_now_A": 2.14, "Ti_to_that_A": 2.42, "over_the_lowest_form_eV": {"r²SCAN": 0.14}}, {"form": "D", "Ti": {"neighbours_A": {"Si": [2.46, 2.46, 2.47, 2.52, 2.52, 2.6, 2.74], "Ni": [2.75, 2.86, 2.89]}, "next_atom_beyond_those_A": 3.27, "Voronoi_volume_A3": 14.5, "from_the_nearest_Ni_site_A": 0.37, "Bader_charge_e": 1.25}, "emptiest_Ni_site_before_it_was_emptied": {"neighbours_A": {"Si": [2.26, 2.31, 2.31, 2.36, 2.39, 2.39], "Ni": [2.64, 2.64, 2.69, 2.69]}, "next_atom_beyond_those_A": 3.34, "Voronoi_volume_A3": 11.5}, "nearest_atom_to_that_site_now_A": 2.12, "Ti_to_that_A": 2.41, "host_atoms_well_off_their_sites": 1, "over_the_lowest_form_eV": {"r²SCAN": 1.68}}], "main_hops": [{"hop": 1, "between_forms": ["C", "C"], "atoms_that_move_A": [["Ti", 2.17]], "Ti_at_the_top": {"neighbours_A": {"Si": [2.33, 2.33]}, "next_atom_beyond_those_A": 2.61, "Voronoi_volume_A3": 15.5, "Bader_charge_e": 1.25}, "top_over_its_two_ends_eV": {"r²SCAN": [0.74, 0.74]}, "top_over_the_lowest_form_eV": {"r²SCAN": 0.87}}, {"hop": 2, "between_forms": ["C", "D"], "atoms_that_move_A": [["Ni", 2.08]], "Ni_at_the_top": {"neighbours_A": {"Si": [2.08, 2.15, 2.16]}, "next_atom_beyond_those_A": 2.44, "Voronoi_volume_A3": 12.7, "Bader_charge_e": -0.84}, "top_over_its_two_ends_eV": {"r²SCAN": [2.11, 0.57]}, "top_over_the_lowest_form_eV": {"r²SCAN": 2.25}}], "lowest_route_in_any_direction": {"hops_in_a_repeat": 6, "repeat_A": 3.35, "highest_hop": 2, "migration_barrier_eV": {"r²SCAN": 2.25, "PBEsol": 2.31, "RPBE": 2.05}}}], "at_the_boundary": [{"defect": "Ti in place of Ni, with one Ni vacancy", "searched": {"PET-MAD": {"starts": 212, "forms": 317, "paths": 851}, "r²SCAN": {"forms": 54, "paths": 28, "further_tops_looked_at": 30}}, "forms": [{"form": "A", "Ti": {"height_A": 0.1, "neighbours_A": {"Ni": [2.45, 2.65, 2.66, 2.67, 2.94, 3.04], "Si": [2.58, 2.69, 2.74, 2.78, 2.89]}, "next_atom_beyond_those_A": 3.22, "Voronoi_volume_A3": 15.5, "from_the_nearest_Ni_site_A": 1.71, "Bader_charge_e": 1.47}, "emptiest_Ni_site_before_it_was_emptied": {"height_A": 0.34, "neighbours_A": {"Si": [2.26, 2.31, 2.32, 2.38, 2.42], "Ni": [2.54, 2.58, 2.65, 2.78, 2.82]}, "next_atom_beyond_those_A": 3.23, "Voronoi_volume_A3": 12.2}, "nearest_atom_to_that_site_now_A": 1.85, "Ti_to_that_A": 3.96, "host_atoms_well_off_their_sites": 1, "over_the_lowest_form_eV": {"r²SCAN": 0.0}}, {"form": "B", "Ti": {"height_A": 0.95, "neighbours_A": {"Si": [2.56, 2.57, 2.63, 2.79, 2.81, 2.88, 2.9], "Ni": [2.6, 2.61, 3.02, 3.05, 3.2]}, "next_atom_beyond_those_A": 3.32, "Voronoi_volume_A3": 15.4, "from_the_nearest_Ni_site_A": 0.83, "Bader_charge_e": 1.37}, "emptiest_Ni_site_before_it_was_emptied": {"height_A": 0.34, "neighbours_A": {"Si": [2.26, 2.31, 2.32, 2.38, 2.42], "Ni": [2.54, 2.58, 2.65, 2.78, 2.82]}, "next_atom_beyond_those_A": 3.23, "Voronoi_volume_A3": 12.2}, "nearest_atom_to_that_site_now_A": 1.74, "Ti_to_that_A": 3.3, "host_atoms_well_off_their_sites": 1, "over_the_lowest_form_eV": {"r²SCAN": 0.01}}, {"form": "C", "Ti": {"height_A": 0.95, "neighbours_A": {"Si": [2.56, 2.57, 2.63, 2.79, 2.81, 2.88, 2.9], "Ni": [2.6, 2.61, 3.01, 3.05, 3.2]}, "next_atom_beyond_those_A": 3.32, "Voronoi_volume_A3": 15.4, "from_the_nearest_Ni_site_A": 0.83, "Bader_charge_e": 1.37}, "emptiest_Ni_site_before_it_was_emptied": {"height_A": 0.34, "neighbours_A": {"Si": [2.26, 2.31, 2.32, 2.38, 2.42], "Ni": [2.54, 2.58, 2.65, 2.78, 2.82]}, "next_atom_beyond_those_A": 3.23, "Voronoi_volume_A3": 12.2}, "nearest_atom_to_that_site_now_A": 1.74, "Ti_to_that_A": 3.3, "host_atoms_well_off_their_sites": 1, "over_the_lowest_form_eV": {"r²SCAN": 0.02}}, {"form": "D", "Ti": {"height_A": 0.11, "neighbours_A": {"Ni": [2.45, 2.64, 2.7, 2.72, 2.94, 3.0], "Si": [2.56, 2.71, 2.73, 2.83, 2.87]}, "next_atom_beyond_those_A": 3.17, "Voronoi_volume_A3": 15.6, "from_the_nearest_Ni_site_A": 1.7, "Bader_charge_e": 1.48}, "emptiest_Ni_site_before_it_was_emptied": {"height_A": 0.34, "neighbours_A": {"Si": [2.26, 2.31, 2.32, 2.38, 2.42], "Ni": [2.54, 2.58, 2.65, 2.78, 2.82]}, "next_atom_beyond_those_A": 3.23, "Voronoi_volume_A3": 12.2}, "nearest_atom_to_that_site_now_A": 1.86, "Ti_to_that_A": 3.66, "host_atoms_well_off_their_sites": 1, "over_the_lowest_form_eV": {"r²SCAN": 0.08}}, {"form": "E", "Ti": {"height_A": 0.17, "neighbours_A": {"Si": [2.42, 2.49, 2.65, 2.72, 2.8, 2.9], "Ni": [2.68, 2.7, 2.79, 2.87]}, "next_atom_beyond_those_A": 3.15, "Voronoi_volume_A3": 15.9, "from_the_nearest_Ni_site_A": 0.47, "Bader_charge_e": 1.38}, "emptiest_Ni_site_before_it_was_emptied": {"height_A": 0.34, "neighbours_A": {"Si": [2.26, 2.31, 2.32, 2.38, 2.42], "Ni": [2.54, 2.58, 2.65, 2.78, 2.82]}, "next_atom_beyond_those_A": 3.23, "Voronoi_volume_A3": 12.2}, "nearest_atom_to_that_site_now_A": 2.0, "Ti_to_that_A": 3.56, "host_atoms_well_off_their_sites": 1, "over_the_lowest_form_eV": {"r²SCAN": 0.3}}, {"form": "F", "Ti": {"height_A": 0.1, "neighbours_A": {"Si": [2.5, 2.54, 2.62, 2.81, 2.82], "Ni": [2.56, 2.57, 2.73, 2.73]}, "next_atom_beyond_those_A": 3.21, "Voronoi_volume_A3": 15.3, "from_the_nearest_Ni_site_A": 1.41, "Bader_charge_e": 1.39}, "emptiest_Ni_site_before_it_was_emptied": {"height_A": 1.78, "neighbours_A": {"Si": [2.29, 2.31, 2.32, 2.32, 2.37, 2.37]}, "next_atom_beyond_those_A": 2.63, "Voronoi_volume_A3": 11.8}, "nearest_atom_to_that_site_now_A": 1.69, "Ti_to_that_A": 2.89, "host_atoms_well_off_their_sites": 1, "over_the_lowest_form_eV": {"r²SCAN": 0.57}}, {"form": "G", "Ti": {"height_A": 0.2, "neighbours_A": {"Ni": [2.39, 2.64, 2.66, 2.74, 2.75, 2.97, 3.03], "Si": [2.46, 2.47, 2.53, 2.66, 2.85]}, "next_atom_beyond_those_A": 3.33, "Voronoi_volume_A3": 13.9, "from_the_nearest_Ni_site_A": 0.39, "Bader_charge_e": 1.4}, "emptiest_Ni_site_before_it_was_emptied": {"height_A": 1.78, "neighbours_A": {"Si": [2.29, 2.31, 2.32, 2.32, 2.37, 2.37]}, "next_atom_beyond_those_A": 2.63, "Voronoi_volume_A3": 11.8}, "nearest_atom_to_that_site_now_A": 2.12, "Ti_to_that_A": 3.57, "host_atoms_well_off_their_sites": 2, "over_the_lowest_form_eV": {"r²SCAN": 0.91}}, {"form": "H", "Ti": {"height_A": 0.2, "neighbours_A": {"Ni": [2.38, 2.64, 2.66, 2.74, 2.75, 2.97, 3.03], "Si": [2.46, 2.48, 2.53, 2.66, 2.85]}, "next_atom_beyond_those_A": 3.32, "Voronoi_volume_A3": 13.9, "from_the_nearest_Ni_site_A": 0.39, "Bader_charge_e": 1.4}, "emptiest_Ni_site_before_it_was_emptied": {"height_A": 1.78, "neighbours_A": {"Si": [2.29, 2.31, 2.32, 2.32, 2.37, 2.37]}, "next_atom_beyond_those_A": 2.63, "Voronoi_volume_A3": 11.8}, "nearest_atom_to_that_site_now_A": 2.12, "Ti_to_that_A": 3.57, "host_atoms_well_off_their_sites": 2, "over_the_lowest_form_eV": {"r²SCAN": 0.92}}, {"form": "I", "Ti": {"height_A": 1.11, "neighbours_A": {"Si": [2.48, 2.57, 2.57, 2.65, 2.68, 2.82, 2.86], "Ni": [2.58, 2.58, 3.12, 3.13, 3.13]}, "next_atom_beyond_those_A": 3.35, "Voronoi_volume_A3": 14.6, "from_the_nearest_Ni_site_A": 0.67, "Bader_charge_e": 1.32}, "emptiest_Ni_site_before_it_was_emptied": {"height_A": 1.91, "neighbours_A": {"Si": [2.24, 2.25, 2.29, 2.29, 2.35, 2.35], "Ni": [2.54, 2.54, 2.55]}, "next_atom_beyond_those_A": 3.35, "Voronoi_volume_A3": 10.8}, "nearest_atom_to_that_site_now_A": 2.04, "Ti_to_that_A": 3.45, "over_the_lowest_form_eV": {"r²SCAN": 1.08}}, {"form": "J", "Ti": {"height_A": 1.04, "neighbours_A": {"Si": [2.43, 2.5, 2.55, 2.62, 2.77, 2.84, 2.93], "Ni": [2.47, 2.66, 2.95]}, "next_atom_beyond_those_A": 3.17, "Voronoi_volume_A3": 14.3, "from_the_nearest_Ni_site_A": 0.77, "Bader_charge_e": 1.32}, "emptiest_Ni_site_before_it_was_emptied": {"height_A": 0.34, "neighbours_A": {"Si": [2.26, 2.31, 2.32, 2.38, 2.42], "Ni": [2.54, 2.58, 2.65, 2.78, 2.82]}, "next_atom_beyond_those_A": 3.23, "Voronoi_volume_A3": 12.2}, "nearest_atom_to_that_site_now_A": 1.9, "Ti_to_that_A": 3.56, "host_atoms_well_off_their_sites": 1, "over_the_lowest_form_eV": {"r²SCAN": 1.49}}, {"form": "K", "Ti": {"height_A": 0.19, "neighbours_A": {"Ni": [2.36, 2.36, 2.8, 2.85, 2.89, 3.02, 3.04], "Si": [2.61, 2.66, 2.72, 2.72, 2.87, 2.92]}, "next_atom_beyond_those_A": 3.4, "Voronoi_volume_A3": 14.4, "from_the_nearest_Ni_site_A": 1.98, "Bader_charge_e": 1.4}, "emptiest_Ni_site_before_it_was_emptied": {"height_A": 1.91, "neighbours_A": {"Si": [2.24, 2.25, 2.29, 2.29, 2.35, 2.35], "Ni": [2.54, 2.54, 2.55]}, "next_atom_beyond_those_A": 3.35, "Voronoi_volume_A3": 10.8}, "nearest_atom_to_that_site_now_A": 2.06, "Ti_to_that_A": 4.19, "host_atoms_well_off_their_sites": 1, "over_the_lowest_form_eV": {"r²SCAN": 2.07}}], "main_hops": [{"hop": 1, "between_forms": ["F", "G"], "atoms_that_move_A": [["Ni", 1.97], ["Ti", 1.55]], "Ti_at_the_top": {"height_A": 0.2, "neighbours_A": {"Si": [2.43, 2.52, 2.56, 2.71, 2.75, 3.09], "Ni": [2.47, 2.64, 2.72, 2.76, 2.88, 2.94, 3.15]}, "next_atom_beyond_those_A": 3.48, "Voronoi_volume_A3": 14.1, "Bader_charge_e": 1.39}, "top_over_its_two_ends_eV": {"r²SCAN": [0.53, 0.18]}, "top_over_the_lowest_form_eV": {"r²SCAN": 1.09}}, {"hop": 2, "between_forms": ["G", "one that isn't listed"], "atoms_that_move_A": [["Ni", 2.6]], "Ni_at_the_top": {"height_A": 1.59, "neighbours_A": {"Si": [2.3, 2.31, 2.36, 2.38], "Ni": [2.5]}, "next_atom_beyond_those_A": 2.84, "Voronoi_volume_A3": 14.4, "Bader_charge_e": -0.27}, "top": "A saddle that converged only to 0.07 eV/Å.", "top_over_the_lowest_form_eV": {"r²SCAN": 1.7}}, {"hop": 3, "between_forms": ["H", "E"], "atoms_that_move_A": [["Ni", 2.6]], "Ni_at_the_top": {"height_A": 1.59, "neighbours_A": {"Si": [2.3, 2.3, 2.36, 2.38], "Ni": [2.5]}, "next_atom_beyond_those_A": 2.83, "Voronoi_volume_A3": 14.4, "Bader_charge_e": -0.28}, "top": "A saddle that converged only to 0.05 eV/Å.", "top_over_its_two_ends_eV": {"r²SCAN": [0.79, 1.41]}, "top_over_the_lowest_form_eV": {"r²SCAN": 1.71}}, {"hop": 4, "between_forms": ["K", "I"], "atoms_that_move_A": [["Ti", 2.0], ["Si", 1.69], ["Si", 1.09]], "Ti_at_the_top": {"height_A": 0.67, "neighbours_A": {"Ni": [2.38, 2.38]}, "next_atom_beyond_those_A": 2.63, "Voronoi_volume_A3": 15.8, "Bader_charge_e": 1.4}, "top_over_its_two_ends_eV": {"r²SCAN": [0.29, 1.28]}, "top_over_the_lowest_form_eV": {"r²SCAN": 2.36}}, {"hop": 5, "between_forms": ["J", "C"], "atoms_that_move_A": [["Ni", 2.13], ["Si", 1.11]], "Ni_at_the_top": {"height_A": 1.56, "neighbours_A": {"Si": [2.25, 2.26, 2.32, 2.32]}, "next_atom_beyond_those_A": 2.87, "Voronoi_volume_A3": 14.5, "Bader_charge_e": -0.33}, "top_over_its_two_ends_eV": {"r²SCAN": [1.06, 2.54]}, "top_over_the_lowest_form_eV": {"r²SCAN": 2.56}}], "lowest_route_along_[010]": {"hops_in_a_repeat": 19, "repeat_A": {"[010]": 6.69, "[-101]": 0.0}, "highest_hop": 3, "migration_barrier_eV": {"r²SCAN": 1.71, "PBEsol": 1.74, "RPBE": 1.5}}, "lowest_route_along_[-101]": {"hops_in_a_repeat": 28, "repeat_A": {"[010]": 0.0, "[-101]": 7.56}, "highest_hop": 5, "migration_barrier_eV": {"r²SCAN": 2.56, "PBEsol": 2.48, "RPBE": 2.18}}}], "result": {"in the perfect crystal": {"migration_barrier_eV": {"r²SCAN": 2.25, "PBEsol": 2.31, "RPBE": 2.05}}, "along [010]": {"migration_barrier_eV": {"r²SCAN": 1.71, "PBEsol": 1.74, "RPBE": 1.5}}, "along [-101]": {"migration_barrier_eV": {"r²SCAN": 2.56, "PBEsol": 2.48, "RPBE": 2.18}}, "segregation_energy_eV_negative_if_bound": {"r²SCAN": -1.89, "PBEsol": -1.73, "RPBE": -1.57}, "easiest_top_over_the_lowest_state_in_the_perfect_crystal_eV": {"r²SCAN": -0.19, "PBEsol": 0.01, "RPBE": -0.07}, "easiest_direction_less_the_perfect_crystal_eV": {"r²SCAN": -0.54, "PBEsol": -0.57, "RPBE": -0.55}, "agreement": "The methods agree on the sign. In r²SCAN, PBEsol and RPBE the migration barrier is lower along the boundary. They span 0.03 eV, or 5% of the largest.", "with_the_segregation_energy_counted": {"about": "That difference plus the segregation energy is the change in the activation energy of the flux that this defect carries, while it's dilute and in equilibrium with the perfect crystal. A strongly bound one soon fills its sites, and then gains less. Another defect may carry more.", "easiest_direction_less_the_perfect_crystal_eV": {"r²SCAN": -2.44, "PBEsol": -2.3, "RPBE": -2.12}, "agreement": "The methods agree on the sign. In r²SCAN, PBEsol and RPBE that flux has a lower activation energy along the boundary. They span 0.32 eV, or 13% of the largest."}, "log10_rates": {"about": "The common logarithm of (kT/h) exp(−E/kT), per second, with that migration barrier as E. The prefactor is assumed, and entropies and correlation are left out, so it may be off by a few powers of ten. It's for a defect that is already there.", "at_100_C": {"easiest direction": {"r²SCAN": -10.2, "PBEsol": -10.6, "RPBE": -7.4, "spread": 3.2}, "perfect crystal": {"r²SCAN": -17.5, "PBEsol": -18.3, "RPBE": -14.8, "spread": 3.5}}, "at_400_C": {"easiest direction": {"r²SCAN": 0.3, "PBEsol": 0.1, "RPBE": 1.9, "spread": 1.8}, "perfect crystal": {"r²SCAN": -3.7, "PBEsol": -4.1, "RPBE": -2.2, "spread": 1.9}}}}, "structures": {"of": "Ti in place of Ni, with one Ni vacancy, at the boundary, relaxed in r²SCAN", "cell_A": [[6.6893, 7.5588, 0.0], [-6.6893, 7.5588, 0.0], [0.0, 0.0, 26.6576]], "boundary_at_z_A": 13.33, "symbols": "Si Si Si Si Si Si Si Si Si Si Si Si Si Si Si Si Ni Ni Ni Ni Ni Ni Ni Ni Ni Ni Ni Ni Ni Ni Ni Ni Ni Ni Ni Ni Ni Ni Ni Ni Si Si Si Si Si Si Si Si Si Si Si Si Si Si Si Si Si Si Si Si Si Si Si Si Si Si Si Si Si Si Si Si Si Si Si Si Si Si Si Si Si Si Si Si Si Si Si Si Si Si Si Si Si Si Si Si Si Si Si Si Si Si Si Si Si Si Si Si Si Si Si Si Si Si Si Si Si Si Si Si Si Si Si Si Si Si Si Si Si Si Si Si Si Si Si Si Ni Ni Ni Ni Ni Ni Ni Ni Ni Ni Ni Ni Ni Ni Ni Ni Ni Ni Ni Ni Ni Ni Ni Ni Ni Ni Ni Ni Ni Ni Ni Ni Ni Ni Ni Ni Ni Ni Ni Ni Ni Ni Ni Ni Ni Ni Ni Ni Ni Ni Ni Ni Ni Ni Ni Ni Ni Ni Ni Ni Ni Ni Ni Ni Ni Ni Ni Ni Ni Ni Ni Ni Ni Ni Ni Ni Ni Ni Ni Ni Ni Ni Ni Ni Ni Ni Ti", "lowest_form_A": [[2.51, 5.13, 0.21], [5.85, 4.46, 0.3], [0.84, 1.82, 1.82], [4.18, 1.82, 1.82], [0.84, 5.6, 24.84], [4.18, 5.6, 24.84], [5.85, 0.68, 26.36], [2.51, 1.35, 26.45], [2.51, 12.69, 0.21], [5.85, 12.02, 0.3], [0.84, 9.38, 1.82], [4.18, 9.38, 1.82], [0.84, 13.16, 24.84], [4.18, 13.16, 24.84], [5.85, 8.24, 26.36], [2.51, 8.91, 26.45], [0.57, 6.38, 0.34], [4.44, 6.38, 0.34], [0.96, 4.14, 1.7], [4.05, 4.14, 1.7], [2.51, 0.21, 1.78], [5.85, 0.26, 1.91], [5.85, 4.04, 24.75], [2.51, 3.99, 24.88], [0.96, 0.36, 24.96], [4.05, 0.36, 24.96], [4.44, 2.61, 26.31], [0.57, 2.6, 26.31], [0.57, 13.94, 0.34], [4.44, 13.94, 0.34], [0.96, 11.7, 1.7], [4.05, 11.7, 1.7], [2.51, 7.77, 1.78], [5.85, 7.82, 1.91], [5.85, 11.6, 24.75], [2.51, 11.55, 24.88], [0.96, 7.92, 24.96], [4.05, 7.92, 24.96], [4.44, 10.16, 26.31], [0.57, 10.16, 26.31], [0.83, 6.3, 2.58], [4.18, 6.3, 2.58], [5.85, 4.37, 3.19], [2.51, 4.4, 3.31], [2.51, 1.3, 3.82], [5.85, 1.3, 3.88], [4.18, 5.94, 5.67], [0.84, 5.95, 5.7], [4.18, 2.84, 6.29], [0.84, 2.84, 6.28], [5.87, 0.91, 7.01], [2.51, 0.92, 7.02], [5.84, 5.38, 7.63], [2.5, 5.38, 7.64], [0.84, 2.47, 9.44], [4.2, 2.46, 9.46], [4.17, 6.9, 10.01], [0.88, 6.98, 10.13], [5.84, 5.07, 10.74], [2.5, 4.99, 10.96], [5.88, 1.95, 11.47], [2.5, 2.02, 11.51], [0.83, 6.9, 13.03], [4.42, 8.2, 13.16], [4.2, 2.66, 13.47], [0.94, 3.3, 13.66], [2.42, 5.71, 15.37], [5.85, 5.86, 15.13], [2.51, 1.33, 15.93], [5.85, 1.31, 15.92], [0.87, 3.21, 16.55], [4.2, 3.19, 16.7], [4.17, 6.29, 17.25], [0.82, 6.29, 17.26], [2.48, 1.62, 19.0], [5.84, 1.63, 19.05], [2.49, 4.72, 19.69], [5.86, 4.72, 19.65], [0.82, 6.65, 20.38], [4.19, 6.65, 20.37], [0.83, 2.18, 20.97], [4.18, 2.17, 21.0], [5.86, 5.08, 22.78], [2.5, 5.09, 22.84], [2.5, 0.63, 23.35], [5.85, 0.6, 23.48], [0.83, 2.52, 24.07], [4.18, 2.53, 24.08], [0.83, 13.86, 2.58], [4.18, 13.86, 2.58], [5.86, 11.92, 3.19], [2.51, 11.96, 3.31], [2.51, 8.86, 3.82], [5.85, 8.86, 3.88], [4.19, 13.49, 5.68], [0.84, 13.5, 5.68], [4.19, 10.41, 6.28], [0.83, 10.41, 6.28], [5.85, 8.47, 7.0], [2.51, 8.49, 7.01], [5.89, 12.94, 7.66], [2.5, 12.96, 7.64], [0.83, 10.04, 9.42], [4.18, 10.04, 9.42], [4.18, 14.52, 10.02], [0.83, 14.55, 10.09], [5.87, 12.63, 10.72], [2.5, 12.64, 10.72], [5.79, 9.49, 11.38], [2.51, 9.56, 11.44], [0.88, 14.44, 13.08], [4.15, 14.11, 13.14], [4.16, 10.75, 13.59], [0.8, 10.63, 13.59], [2.52, 13.33, 15.16], [5.85, 13.35, 15.16], [2.49, 8.89, 15.95], [5.84, 8.83, 15.61], [0.77, 10.79, 16.57], [4.2, 10.76, 16.57], [4.17, 13.83, 17.2], [0.84, 13.86, 17.19], [2.52, 9.2, 18.98], [5.85, 9.19, 19.01], [2.51, 12.28, 19.62], [5.85, 12.27, 19.64], [0.84, 14.2, 20.37], [4.17, 14.2, 20.37], [0.83, 9.74, 20.97], [4.18, 9.74, 20.95], [5.84, 12.65, 22.78], [2.51, 12.64, 22.84], [2.51, 8.18, 23.34], [5.85, 8.15, 23.46], [0.84, 10.08, 24.08], [4.18, 10.08, 24.08], [0.83, 2.86, 4.02], [4.18, 2.86, 4.02], [2.5, 6.6, 4.13], [5.85, 6.57, 4.14], [4.18, 0.64, 5.45], [0.85, 0.64, 5.45], [5.86, 4.36, 5.49], [2.51, 4.35, 5.54], [4.17, 6.97, 7.77], [0.86, 6.97, 7.83], [5.85, 3.12, 7.84], [2.51, 3.12, 7.86], [0.9, 4.76, 9.25], [4.14, 4.73, 9.18], [5.88, 0.9, 9.28], [2.51, 0.92, 9.29], [0.73, 3.49, 11.46], [4.25, 3.58, 11.45], [5.76, 7.23, 11.61], [2.65, 7.26, 11.63], [6.22, 4.98, 12.99], [6.04, 1.2, 13.68], [2.41, 1.22, 13.67], [5.7, 3.52, 15.03], [2.7, 3.5, 15.05], [4.06, 7.3, 15.19], [0.84, 7.33, 15.23], [5.86, 4.74, 17.38], [2.5, 4.7, 17.44], [4.19, 0.98, 17.49], [0.78, 1.02, 17.44], [2.5, 6.94, 18.83], [5.86, 6.93, 18.8], [0.83, 3.21, 18.84], [4.17, 3.22, 18.91], [2.5, 0.59, 21.12], [5.85, 0.59, 21.17], [0.82, 4.44, 21.22], [4.18, 4.44, 21.22], [5.86, 2.8, 22.53], [2.5, 2.84, 22.53], [0.82, 6.65, 22.65], [4.19, 6.65, 22.64], [0.83, 10.42, 4.02], [4.19, 10.42, 4.02], [2.51, 14.16, 4.13], [5.86, 14.13, 4.14], [4.17, 8.21, 5.44], [0.84, 8.21, 5.44], [5.86, 11.92, 5.5], [2.51, 11.92, 5.54], [4.19, 14.53, 7.78], [0.82, 14.53, 7.8], [5.87, 10.69, 7.85], [2.51, 10.69, 7.85], [0.83, 12.34, 9.17], [4.18, 12.32, 9.16], [5.84, 8.45, 9.25], [2.51, 8.47, 9.28], [0.85, 11.11, 11.39], [4.19, 11.15, 11.41], [5.78, 14.77, 11.61], [2.58, 14.81, 11.6], [2.38, 12.5, 12.98], [5.92, 12.51, 12.99], [2.28, 8.76, 13.67], [5.86, 11.07, 15.07], [2.49, 11.04, 15.08], [4.18, 14.94, 15.2], [0.9, 14.95, 15.24], [5.85, 12.28, 17.37], [2.5, 12.28, 17.37], [4.25, 8.56, 17.41], [0.82, 8.57, 17.48], [2.5, 14.48, 18.79], [5.84, 14.48, 18.81], [0.83, 10.78, 18.86], [4.19, 10.77, 18.84], [2.51, 8.16, 21.12], [5.85, 8.16, 21.15], [0.85, 12.0, 21.2], [4.17, 12.0, 21.21], [5.84, 10.36, 22.52], [2.51, 10.39, 22.52], [0.83, 14.21, 22.64], [4.18, 14.21, 22.64], [3.84, 5.52, 13.23]], "top_of_the_easiest_route_A": [[2.51, 5.13, 0.21], [5.85, 4.46, 0.3], [0.84, 1.82, 1.82], [4.18, 1.82, 1.82], [0.84, 5.6, 24.84], [4.18, 5.6, 24.84], [5.85, 0.68, 26.36], [2.51, 1.35, 26.45], [2.51, 12.69, 0.21], [5.85, 12.02, 0.3], [0.84, 9.38, 1.82], [4.18, 9.38, 1.82], [0.84, 13.16, 24.84], [4.18, 13.16, 24.84], [5.85, 8.24, 26.36], [2.51, 8.91, 26.45], [0.57, 6.38, 0.34], [4.44, 6.38, 0.34], [0.96, 4.14, 1.7], [4.05, 4.14, 1.7], [2.51, 0.21, 1.78], [5.85, 0.26, 1.91], [5.85, 4.04, 24.75], [2.51, 3.99, 24.88], [0.96, 0.36, 24.96], [4.05, 0.36, 24.96], [4.44, 2.61, 26.31], [0.57, 2.6, 26.31], [0.57, 13.94, 0.34], [4.44, 13.94, 0.34], [0.96, 11.7, 1.7], [4.05, 11.7, 1.7], [2.51, 7.77, 1.78], [5.85, 7.82, 1.91], [5.85, 11.6, 24.75], [2.51, 11.55, 24.88], [0.96, 7.92, 24.96], [4.05, 7.92, 24.96], [4.44, 10.16, 26.31], [0.57, 10.16, 26.31], [0.83, 6.31, 2.58], [4.18, 6.31, 2.58], [5.86, 4.38, 3.19], [2.51, 4.42, 3.31], [2.51, 1.32, 3.82], [5.86, 1.32, 3.88], [4.19, 5.99, 5.67], [0.84, 5.99, 5.68], [4.19, 2.9, 6.28], [0.84, 2.91, 6.28], [5.87, 0.98, 7.0], [2.5, 0.99, 7.0], [5.88, 5.46, 7.62], [2.53, 5.46, 7.64], [0.86, 2.59, 9.43], [4.2, 2.56, 9.42], [4.21, 7.05, 10.01], [0.8, 7.07, 10.11], [5.8, 5.22, 10.95], [2.57, 5.17, 10.65], [5.8, 2.05, 11.49], [2.54, 2.06, 11.48], [0.73, 7.08, 12.92], [4.34, 7.28, 13.35], [4.15, 2.8, 13.49], [0.86, 3.13, 13.59], [2.56, 5.64, 15.52], [6.82, 5.14, 13.95], [2.48, 1.18, 15.92], [5.86, 1.15, 15.92], [0.81, 3.09, 16.58], [4.23, 3.12, 16.65], [4.26, 6.22, 17.15], [0.8, 6.19, 17.26], [2.48, 1.56, 19.01], [5.84, 1.57, 19.03], [2.5, 4.66, 19.7], [5.85, 4.65, 19.63], [0.84, 6.59, 20.37], [4.19, 6.58, 20.38], [0.82, 2.13, 20.98], [4.18, 2.12, 20.99], [5.86, 5.06, 22.78], [2.51, 5.07, 22.83], [2.5, 0.61, 23.35], [5.85, 0.58, 23.47], [0.83, 2.52, 24.07], [4.18, 2.52, 24.07], [0.83, 13.87, 2.58], [4.18, 13.87, 2.58], [5.85, 11.94, 3.19], [2.51, 11.98, 3.31], [2.51, 8.88, 3.82], [5.85, 8.88, 3.87], [4.18, 13.53, 5.66], [0.84, 13.56, 5.69], [4.18, 10.46, 6.29], [0.84, 10.45, 6.28], [5.86, 8.55, 7.01], [2.51, 8.54, 7.04], [5.85, 13.01, 7.62], [2.48, 13.0, 7.66], [0.82, 10.14, 9.46], [4.18, 10.12, 9.47], [4.18, 14.56, 9.93], [0.88, 14.64, 10.12], [5.86, 12.67, 10.74], [2.5, 12.68, 10.76], [5.9, 9.71, 11.46], [2.49, 9.64, 11.5], [0.91, 14.74, 12.84], [4.19, 13.9, 13.15], [4.19, 10.18, 13.52], [0.84, 10.36, 13.53], [2.52, 13.22, 15.23], [5.84, 13.25, 15.19], [2.52, 8.71, 15.92], [5.82, 8.69, 15.88], [0.85, 10.65, 16.59], [4.17, 10.63, 16.62], [4.18, 13.76, 17.21], [0.82, 13.74, 17.17], [2.51, 9.12, 19.02], [5.85, 9.11, 19.04], [2.5, 12.23, 19.64], [5.85, 12.22, 19.65], [0.82, 14.15, 20.36], [4.17, 14.16, 20.37], [0.84, 9.69, 20.98], [4.18, 9.69, 20.98], [5.84, 12.63, 22.78], [2.5, 12.62, 22.83], [2.51, 8.17, 23.35], [5.85, 8.14, 23.47], [0.83, 10.08, 24.08], [4.18, 10.08, 24.08], [0.83, 2.89, 4.01], [4.19, 2.88, 4.01], [2.51, 6.63, 4.13], [5.86, 6.6, 4.13], [4.18, 0.69, 5.44], [0.84, 0.7, 5.44], [5.86, 4.4, 5.49], [2.52, 4.41, 5.54], [4.2, 7.05, 7.77], [0.84, 7.04, 7.8], [5.86, 3.19, 7.84], [2.52, 3.2, 7.84], [0.84, 4.86, 9.17], [4.25, 4.84, 9.15], [5.87, 0.99, 9.26], [2.51, 1.0, 9.25], [0.92, 3.68, 11.4], [4.17, 3.66, 11.41], [5.8, 7.44, 11.53], [2.59, 7.31, 11.57], [5.88, 1.17, 13.67], [2.37, 1.24, 13.67], [5.86, 3.33, 15.06], [2.58, 3.38, 15.1], [4.77, 5.57, 14.92], [0.92, 7.19, 15.18], [5.87, 4.63, 17.39], [2.46, 4.58, 17.49], [4.18, 0.9, 17.48], [0.82, 0.9, 17.46], [2.52, 6.85, 18.81], [5.84, 6.86, 18.8], [0.81, 3.14, 18.87], [4.16, 3.14, 18.89], [2.5, 0.55, 21.12], [5.86, 0.55, 21.16], [0.82, 4.4, 21.23], [4.19, 4.39, 21.23], [5.85, 2.77, 22.52], [2.51, 2.81, 22.53], [0.83, 6.63, 22.64], [4.19, 6.62, 22.64], [0.83, 10.44, 4.01], [4.18, 10.45, 4.02], [2.5, 14.19, 4.13], [5.86, 14.15, 4.13], [4.17, 8.26, 5.45], [0.86, 8.25, 5.45], [5.86, 11.96, 5.49], [2.5, 11.96, 5.54], [4.17, 14.59, 7.74], [0.84, 14.6, 7.82], [5.85, 10.76, 7.85], [2.5, 10.75, 7.87], [0.78, 12.43, 9.24], [4.17, 12.36, 9.18], [5.88, 8.6, 9.26], [2.49, 8.58, 9.3], [0.76, 11.21, 11.46], [4.17, 11.22, 11.52], [5.64, 14.87, 11.58], [2.74, 14.88, 11.59], [2.27, 12.53, 13.02], [6.15, 12.59, 13.0], [6.09, 8.8, 13.64], [2.41, 8.67, 13.66], [5.76, 10.93, 15.04], [2.57, 10.91, 15.04], [4.14, 14.84, 15.19], [0.79, 14.76, 15.13], [5.84, 12.18, 17.37], [2.51, 12.18, 17.38], [4.19, 8.46, 17.46], [0.82, 8.46, 17.48], [2.49, 14.42, 18.79], [5.84, 14.42, 18.81], [0.84, 10.7, 18.87], [4.18, 10.7, 18.87], [2.51, 8.1, 21.13], [5.85, 8.1, 21.17], [0.84, 11.96, 21.21], [4.17, 11.95, 21.21], [5.85, 10.34, 22.52], [2.5, 10.37, 22.53], [0.83, 14.19, 22.63], [4.18, 14.19, 22.63], [2.61, 5.2, 13.13]]}, "notes_on_the_results": {"doubts": ["For Ti in place of Ni, with one Ni vacancy, at the boundary: its route along [-101] passes a form with an atom on another element's site, and such routes weren't sought systematically."]}, "run_times": ["search for forms and paths on the learned potential PET-MAD (223 atoms): 12,173 s on 16 vCPUs (AMD EPYC).", "r²SCAN relaxations of forms, paths and saddles in the DFT code, 23 runs (223 atoms): 26 to 285 s each on one H100.", "force constants on the learned potential PET-MAD, from which DFT's optimiser starts, 21 runs (223 atoms): 102 to 671 s each on 8 vCPUs (AMD EPYC, AMD EPYC 9755, Intel Xeon).", "search for forms and paths on the learned potential PET-MAD, 14 runs (95 to 223 atoms): 4 to 4,979 s each on 8 vCPUs (AMD EPYC, AMD EPYC 9755, Intel Xeon).", "r²SCAN single point, with a search for lower electronic states, in the DFT code, 16 runs (223 atoms): 59 to 98 s each on one H100.", "PBEsol stresses of the perfect crystal, for its lattice, in the DFT code (8 atoms): 54 s on 16 vCPUs (AMD EPYC).", "PBEsol single point, with a search for lower electronic states, in the DFT code, 5 runs (223 atoms): 36 to 57 s each on one H100.", "RPBE stresses of the perfect crystal, for its lattice, in the DFT code (8 atoms): 49 s on 16 vCPUs (AMD EPYC).", "RPBE single point, with a search for lower electronic states, in the DFT code, 5 runs (223 atoms): 32 to 44 s each on one H100.", "r²SCAN single point, with a search for lower electronic states, in the DFT code (224 atoms): 55 s on one H200.", "PBEsol single point, with a search for lower electronic states, in the DFT code (224 atoms): 27 s on one H200.", "RPBE single point, with a search for lower electronic states, in the DFT code (224 atoms): 39 s on one H200.", "r²SCAN relaxations of forms, paths and saddles in the DFT code, 12 runs (95 atoms): 126 to 653 s each on 8 vCPUs (AMD EPYC, AMD EPYC 9755).", "r²SCAN single point, with a search for lower electronic states, in the DFT code, 7 runs (95 to 96 atoms): 413 to 756 s each on 8 vCPUs (AMD EPYC, AMD EPYC 9755).", "PBEsol single point, with a search for lower electronic states, in the DFT code, 4 runs (95 to 96 atoms): 172 to 347 s each on 8 vCPUs (AMD EPYC, AMD EPYC 9755).", "RPBE single point, with a search for lower electronic states, in the DFT code, 4 runs (95 to 96 atoms): 156 to 311 s each on 8 vCPUs (AMD EPYC, AMD EPYC 9755)."]}